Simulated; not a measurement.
{"formula": "Ca2Pt4Zn5", "space_group": "Fmmm", "property": "orbital make-up of the electronic states", "method": {"name": "r²SCAN, with Löwdin's projections of the states", "program": "our DFT code", "known_error": "In our tests on 61 crystals, our DFT code and VASP agreed within 0.05 eV on a centre and 1 point on a share nine times in ten, but another choice of orbitals often changes a share by 10 to 60% of itself, and typically moves a centre by 0.1 eV, or by 0.3 for an early metal's d and 0.7 for a metal's p."}, "notes": ["Our DFT code projects the states on free atoms' orbitals, made orthogonal by Löwdin's method, and our own script averages over energy, so counts and shares are approximate.", "A shell's centre is the mean energy of the middle 80% of its filled states, over all its element's atoms, and its marks are the means around their 10% and 90% points. Its count includes its share of the bonds, so a formally empty shell has one too.", "In our tests against measurement (in arXiv:1505.05245 and arXiv:2007.11150), r²SCAN put the d states of Zn and Cd 1.6 to 3.2 eV too high.", "Energies are from the Fermi level, and states are counted down to −12 eV, or −17 for Zn 3d. A shell may have gaps between its marks, so its centre is a mean and needn't be a level. Weight in a distant band can pull a mark far out, and the centre too.", "Densities of states are of both spins, and are converged to about 5%, except beside narrow peaks and in dips. Those at the Fermi level are averaged over about 0.1 eV, so beside a steep edge they take in its tail.", "The empty d shell of Ca is projected on for the shares, and not for the counts.", "The d shell of Ca is wide enough to take in part of the neighbours' states, so its weight at the Fermi level can be too high.", "These states are calculated without spin–orbit coupling, which would split Pt 5d."], "caution": "Some of these results are doubtful; see the notes after them.", "structure": {"cell": {"a": 5.377, "b": 9.462, "c": 15.873}, "sites": [["Ca", "8i", 0, 0, 0.3503], ["Pt", "16m", 0, 0.1554, 0.1272], ["Zn", "4a", 0, 0, 0], ["Zn", "8e", 0.25, 0.25, 0], ["Zn", "8f", 0.25, 0.25, 0.25]], "relaxed_in": "r²SCAN", "starting_structure": "a calculated one from the Alexandria database"}, "values": {"filled_shells": {"Pt 5d": {"electrons_per_atom": 9.4, "centre_eV": -3.07, "lower_mark_eV": -5.1, "upper_mark_eV": -1.6}, "Zn 3d": {"electrons_per_atom": 10.0, "centre_eV": -7.4, "lower_mark_eV": -7.9, "upper_mark_eV": -6.7}}, "states_at_the_fermi_level_per_eV_per_atom": 0.23, "mean_states_per_eV_per_atom_in_ranges_from_the_fermi_level": {"−1.5 to 0 eV": 0.48, "−0.3 to 0 eV": 0.22, "0 to 0.3 eV": 0.29, "0 to 1.5 eV": 0.36}, "shares_at_the_fermi_level_percent": {"Ca 3d": 18, "Pt 5d": 17, "Zn 3d": 2, "the rest": 63}, "states_at_the_fermi_level_per_eV_per_atom_of_its_element": {"Ca 3d": 0.23, "Pt 5d": 0.11, "Zn 3d": 0.008}}, "ground_state": {"method": "r²SCAN", "program": "our DFT code", "energy_above_hull_meV_per_atom": 74, "magnetic_order": "none"}, "notes_on_the_results": {"notes": ["Within 1.5 eV of the Fermi level the density of states, per eV and atom and averaged over about 0.1 eV, is highest (1.09) at −1.40 eV. It stays above half of that from −1.53 to −1.07 eV, which reaches beyond those 1.5 eV. Within 1.5 eV of the Fermi level it is lowest (0.17) at +1.45 eV.", "The rest of the states lies in shells that aren't named, such as most elements' outer s, or in no orbital, as between the atoms. At the Fermi level it is so large that the named shells are a poor description. Most metals' empty p shells aren't projected on, so their neighbours' counts and shares take in part of that weight."]}, "run_times": {"this_property": ["Our DFT code, r²SCAN single point with density of states, 2 runs (11 atoms, 8×8×8 k-mesh, 15×15×15 k-mesh for the density of states): 46 s each on 16 vCPUs (AMD EPYC).", "Of these, the runs added for the analysis of the shells (methods run: r²SCAN) used 12 vCPU-minutes.", "Of these, the runs added for the analysis of the Fermi level (methods run: r²SCAN) used 12 vCPU-minutes.", "A calculation may also rest on runs that weren't added for it."]}}